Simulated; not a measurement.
{"formula": "CoAsTe", "space_group": "P2_1/c", "property": "band gap", "method": {"name": "HSE06, without phonons or spin–orbit coupling, but for the values that name the coupling", "program": "dft", "known_error": "In our tests on eight compounds of Cr, Fe, Co or Ni without moments, HSE06's gap was always wider than the measured one, by 0.5 to 2.3 eV, about as much as it lay above plain r²SCAN's."}, "notes": ["If this gap lies between the filled and the empty d levels of Co, HSE06 may overstate it, since in pyrite it sets such levels over 1 eV farther apart than GW does (Zhang and Jiang, 2021, Front. Chem. 9, 747972).", "HSE06's band edges were sought on its k-mesh, at points where the ground state's bands lie at or near their edges, and where its own levels pointed to a narrower gap. So a place that symmetry doesn't fix is usually taken from those bands, and is only rough.", "The change that spin–orbit coupling makes to the gap is from HSE06 made self-consistent with it.", "Coordinates of k are in the reciprocal axes of the conventional cell."], "structure": {"cell": {"a": 6.22, "b": 5.978, "c": 6.2, "beta": 106.35}, "sites": [["Co", "4e", 0.2347, 0.0128, 0.2449], ["As", "4e", 0.1315, 0.1363, 0.8652], ["Te", "4e", 0.3488, 0.6293, 0.149]], "relaxed_in": "r²SCAN", "starting_structure": "a guess, made by putting other elements into another crystal's structure, and relaxing or resizing it with learned potentials"}, "values": {"band_gap_eV": 0.12, "gap_type": "indirect", "valence_top_at": "near k = (0.33, 0, −0.33)", "conduction_bottom_at": "zone-boundary point k = (0.5, 0.5, −0.5)", "least_direct_gap_eV": 0.6, "least_direct_gap_at": "near k = (0.24, 0, −0.2)", "band_gap_with_spin_orbit_eV": 0.08, "least_direct_gap_with_spin_orbit_eV": 0.62}, "ground_state": {"method": "r²SCAN", "program": "dft", "energy_above_hull_meV_per_atom": 0, "band_gap_eV": 0.0, "band_gap_with_spin_orbit_eV": 0.0, "magnetic_order": "none"}, "run_times": {"this_property": ["HSE06 single point with band energies, 13 runs (12 atoms): from 24 s (36 k-points, bands at 11 k-points) to 92 s (48 k-points, bands at 11 k-points) on 16 vCPUs, summing to 8.5 min.", "HSE06 single point, 3 runs (12 atoms): from 18 s (36 k-points) to 31 s (80 k-points) on 16 vCPUs (AMD EPYC), summing to 70 s.", "HSE06+SOC single point with band energies, 3 runs (12 atoms, 48 k-points): from 2.9 min (bands at 2 k-points) to 3.7 min (bands at 11 k-points) on 32 vCPUs (AMD EPYC), summing to 10 min.", "Together these used 8.0 vCPU-hours."]}}